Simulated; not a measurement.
{"formula": "Ti3GeC2", "space_group": "P6_3/mmc", "property": "the elastic constants, and the bulk, shear and Young's moduli", "method": {"name": "small strains, starting from the crystal as relaxed in LDA", "program": "our DFT code", "run_in": "LDA", "as_run": ["Our DFT code strained the relaxed crystal, in LDA."], "in_general": "The cell is strained slightly along each independent direction, its atoms are relaxed, and the elastic constants are read from the stresses, in the ground state's own method and magnetic order. The moduli are Hill's means for a dense polycrystal at 0 K. They say how a perfect crystal gives at first, and nothing of when it yields or breaks. Our DFT code, VASP or ABINIT gives the forces and stresses, and our own scripts fit the constants to them. Outside our DFT code they also relax the atoms, and they correct VASP's stress for its cutoff."}, "notes": ["Our DFT code strained the relaxed crystal, in LDA."], "values": {"bulk_modulus_in_GPa": 201, "shear_modulus_in_GPa": 145, "Young's_modulus_in_GPa": 351}, "structure": {"cell": {"a": 3.041, "c": 17.542}, "sites": [["Ti", "2a", 0, 0, 0], ["Ti", "4f", "1/3", "2/3", 0.1329], ["Ge", "2b", 0, 0, 0.25], ["C", "4f", "1/3", "2/3", 0.5717]], "relaxed_in": "LDA", "starting_structure": "a calculated one from the Materials Project"}, "notes_on_the_results": {"notes": ["Elastic constants in GPa (atoms relaxed under strains of about 2%, x along a and y in the plane of a and b): C₁₁ = 397, C₁₂ = 106, C₁₃ = 111, C₃₃ = 365, C₄₄ = 153.", "A polycrystal, by Hill's mean: bulk modulus 201 GPa, shear modulus 145 GPa, Young's modulus 351 GPa, Poisson's ratio 0.21."]}, "run_times": {"this_calculation": ["Our DFT code, LDA relaxation in a fixed cell for the elastic constants, 4 runs (12 atoms, 1,936 k-points): from 22 s (4 steps) to 70 s (6 steps) on 16 vCPUs (AMD EPYC), summing to 3.0 min."]}}